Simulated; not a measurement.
{"formula": "CaV2Ga4", "space_group": "I4/mmm", "property": "plasma frequency and Fermi velocity", "method": {"name": "r²SCAN", "program": "The DFT code and BoltzTraP2 26.3.1", "known_error": "In our tests on 28 metals, its plasma frequencies missed the measured ones by 13% in the median and were mostly too high, most of all in the magnets Fe and FeSn, at 1.7 and 2.6 times the measured."}, "notes": ["BoltzTraP2 interpolated the bands from 100 irreducible k-points. The sums over the Fermi surface are at 300 K, without spin–orbit coupling. The plasma frequency is Drude's, unscreened. All electrons are taken to have one mean free path λ, which isn't calculated. Correlations that make electrons heavier are left out.", "These are the figures of the magnetic order that is given, and can change much with that order.", "The remaining notes are on the crystal's structure and ground state.", "r²SCAN can give a metal moments that are too large, or that the real one lacks, and can choose the wrong order."], "structure": {"cell": {"a": 6.657, "c": 5.314}, "sites": [["Ca", "2a", 0, 0, 0], ["V", "4d", 0, 0.5, 0.25], ["Ga", "8h", 0.303, 0.303, 0]], "relaxed_in": "r²SCAN", "starting_structure": "a calculated one, made by putting other elements into a structure from the Materials Project or the Crystallography Open Database and relaxing it with the learned potential PET-OMat"}, "values": {"plasma_frequency_eV": 1.94, "rms_fermi_velocity_1e5_m_per_s": 3.64, "resistivity_times_mean_free_path_1e-16_ohm_m2": 51.9, "lowest_plasma_frequency_eV": 1.58, "highest_plasma_frequency_eV": 2.51, "resistivity_times_mean_free_path_along_best_axis_1e-16_ohm_m2": 31.5, "resistivity_times_mean_free_path_along_worst_axis_1e-16_ohm_m2": 76.7}, "ground_state": {"method": "r²SCAN", "program": "dft", "energy_above_hull_meV_per_atom": 0, "magnetic_order": "antiferromagnetic"}, "notes_on_the_results": {"notes": ["The plasma frequency is 1.58 eV in the ab plane and 2.51 along c, with a root mean square of 1.94. On their own k-mesh, these sums have 0.18 states per eV and atom at the Fermi level.", "The resistivity times λ is 76.7 × 10⁻¹⁶ Ω m² in the ab plane and 31.5 along c, with a harmonic mean of 51.9."]}, "run_times": {"this_property": ["r²SCAN single point with band energies, 3 runs (14 atoms, 384 k-points, spin-polarised): from 14 s (bands at 42 k-points) to 39 s (bands at 320 k-points) on 16 vCPUs (AMD EPYC), summing to 81 s.", "BoltzTraP2, band interpolation and Boltzmann transport, 2 runs (14 atoms, 12 bands): 3 s (42 irreducible k-points) and 7 s (100 irreducible k-points) on 4 vCPUs (Intel Xeon).", "Together these used 22 vCPU-minutes."]}}